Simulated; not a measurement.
{"molecule": "V(OH)", "what": "How hydroxovanadium ionises, takes up an electron and breaks into ions, in the gas", "formula": "HOV", "ligands": {"OH": "hydroxo"}, "about": "Each species is calculated as one molecule in vacuum, in its lowest form found. Molecules are chosen to fill series, and some have never been made.", "series": ["The ions of M(OH), in the gas", "The ions of VX, in the gas", "The ions of VOₙ(OH), in the gas", "The ions of V(OH)ₙ, in the gas", "Ions by the loss of OH from M(OH), in the gas", "Ions by the loss of X from VX, in the gas", "Ions by the loss of OH from VOₙ(OH), in the gas", "Ions by the loss of OH from V(OH)ₙ, in the gas"], "method": {"program": "PySCF 2.15.1, with density fitting. Our own code converges most of its orbitals, by direct minimisation, moves the atoms, and does some of its sums in a faster order.", "structures": "Relaxed in ωB97X-D3(BJ) and def2-TZVP (def2-SVP on C and H past 12 atoms), with core potentials beyond Kr, and with diffuse s and p functions for an anion. Differences of its forces gave the harmonic vibrations. Hirshfeld's charges and spins rest on spherical, spin-restricted Hartree–Fock atoms in their ground configurations, with fractional fillings.", "search": "A neutral's shapes, conformers and spins were searched with the learned potential OrbMol-v2, and then with DFT. Each ion was relaxed in its likely spins, first in def2-SVP, from the neutral's structure, from forms that the potential proposed and, with up to 8 atoms, from stretched and bent ones. It's the lowest form that any start reached, even if its bonds changed. Other isomers weren't searched for, and may lie lower.", "energies": "Differences of single points on those structures, with all electrons and scalar relativity (X2C), in x2c-TZVPPall with diffuse s, p and d functions (on H, x2c-TZVPall with a diffuse s). Each electronic state is the lowest found in ωB97X-D3(BJ), and the other methods start from it. Open shells are unrestricted, and so is a singlet where that was found to lower it. The main method is ωB97M-V, whose VV10 term is added after convergence, and B2GP-PLYP is a double hybrid. Each species has the spin that is lowest in ωB97M-V, unless all three other functionals put another lower. PBE0, and r²SCAN more so, tend to spread a hole or an extra electron too widely, which makes such ions too stable. An anion counts only if it holds its electron, in ωB97M-V and at its own structure, since the energy of one that doesn't depends on the basis.", "CCSD(T)": "On BHandHLYP's determinant of the same state, in x2c-QZVPPall with diffuse s to f functions (on H, x2c-TZVPPall with diffuse s and p). The empty orbitals are cut to the natural ones with fillings over about 10⁻⁴, and MP2 adds the rest. The valence is correlated, with the outer core of groups 1 to 12 and the filled d shell of groups 13 and 14. It isn't extrapolated to a complete basis.", "shared_terms": "Every method's value includes the same spin–orbit shift, from two-component X2C with Boettger's screening, in a split-valence basis, with 30% exact and 70% non-collinear Slater exchange, whose spin part is scaled where a transition metal's spin would otherwise change. In tests that scaling itself lowered a state by up to 0.14 eV (2% of an ionisation energy), and which states had it isn't recorded. The shift can also miss much of a degenerate level's lowering, which matters most in small radicals of heavy metals. Adiabatic values and thresholds are for 0 K, with the same unscaled zero-point energies. Vertical ones have none. An affinity is positive where the anion lies below the neutral.", "neutrals_whose_search_was_refined_in_PBE0-D3(BJ)_in_dft": ["OH"]}, "checks_against_measurements": ["On 24 measured vertical ionisation energies of transition metals' compounds (d⁰ and d¹⁰ halides and oxides, metallocenes and two carbonyls), ωB97M-V is off by a mean of 0.22 eV (2.3%), which passes the limit of 5% that was set beforehand, as do its trends. It had no case like this one, so this counts as unchecked.", "On 23 measured adiabatic ionisation energies of transition metals' compounds (small oxides, carbonyls, Cp compounds and three monofluorides), ωB97M-V is off by a mean of 0.22 eV (2.9%), which passes the limit of 5% that was set beforehand, as do its trends. It had no case like this one, so this counts as unchecked.", "On 36 measured adiabatic electron affinities of transition metals' compounds (mostly oxides and carbonyls, with only two halides), ωB97M-V is off by a mean of 0.20 eV (9.8%), which passes the limit of 12% that was set beforehand, as do its trends. It had no case like this one, so this counts as unchecked.", "On 14 measured vertical detachment energies (two thirds of them of metal halides' closed-shell anions), ωB97M-V is off by a mean of 0.13 eV (2.7%), but that is too few to judge. It gave no value for 1 more. Its mean signed error is -2.0%, and its largest is 0.22 eV. Its differences between related molecules are 17% off, and 5 of the 5 that are clearly not zero have the right sign. The other methods' mean errors are PBE0-D3(BJ) 11.1% on 14, r²SCAN-D4 15.0% on 14, B2GP-PLYP-D3(BJ) 5.4% on 14, CCSD(T) 1.2% on 14.", "On 16 measured thresholds of dissociative ionisation (of halomethanes, three hydrides and three carbonyls), ωB97M-V is off by a mean of 0.25 eV (2.1%), which passes the limit of 3% that was set beforehand, as do its trends. It had no case like this one, so this counts as unchecked.", "Vertical affinities and the other thresholds have no check of their own."], "check_of_the_search": "120 of these molecules, of up to 25 atoms, were drawn at random and calculated again from other starts, with twice the search. Of 63 main-group ones, 59 kept their ionisation energies and adiabatic affinity within 0.05 eV (about 0.5% of an ionisation energy), and in 1 a value changed by over 0.2 eV or only one search found the ion. Of 57 with a transition metal, 54 kept their ionisation energies and adiabatic affinity within 0.05 eV (about 0.5% of an ionisation energy), and in none a value changed by over 0.2 eV or only one search found the ion.", "check_in_a_second_code": "Psi4 1.11 repeated ωB97M-V's single points for 56 small molecules drawn at random, from its own first guess and with no search for the electronic state. Of 99 adiabatic ionisation energies and affinities, 88 agree within 0.02 eV (about 0.2% of an ionisation energy, or 1% of an affinity), and 9 differ by over 0.1 eV. In 8 of those Psi4's total energies are the higher, as they would be if it stopped in a higher state. The median difference is 0.3 meV. ", "doubts": ["Some of these results are doubtful; see the notes after them."], "ionisation": {"vertical_ionisation_energy": {"eV": {"ωB97M-V": 6.86, "PBE0-D3(BJ)": 7.02, "r²SCAN-D4": 7.1, "B2GP-PLYP-D3(BJ)": 6.85, "CCSD(T)": 6.93}, "agreement": "They agree on its sign, and span 0.25 eV (4% of ωB97M-V's).", "of_which_eV": {"spin–orbit": 0.0}}, "adiabatic_ionisation_energy": {"eV": {"ωB97M-V": 6.73, "PBE0-D3(BJ)": 6.88, "r²SCAN-D4": 6.95, "B2GP-PLYP-D3(BJ)": 6.73, "CCSD(T)": 6.78}, "agreement": "They agree on its sign, and span 0.22 eV (3% of ωB97M-V's).", "of_which_eV": {"zero-point": 0.0, "spin–orbit": 0.0}}, "the_ion's_relaxation_from_the_neutral's_structure_in_ωB97M-V_eV": -0.13, "the_orbital_that_is_emptied_in_ωB97M-V": {"percent_on": {"V 4s": 71, "V 3d": 22, "beyond the free atoms' filled and partly filled shells": 6}, "rms_radius_Å": 1.8, "without_that_electron_it_is_a": "quartet"}}, "attachment": {"vertical_electron_affinity": {"eV": {"ωB97M-V": 0.72, "PBE0-D3(BJ)": 0.54, "r²SCAN-D4": 0.49, "B2GP-PLYP-D3(BJ)": 0.67, "CCSD(T)": 0.82}, "agreement": "They agree on its sign, and span 0.33 eV (46% of ωB97M-V's).", "of_which_eV": {"spin–orbit": 0.0}}, "adiabatic_electron_affinity": {"eV": {"ωB97M-V": 0.76, "PBE0-D3(BJ)": 0.57, "r²SCAN-D4": 0.51, "B2GP-PLYP-D3(BJ)": 0.71, "CCSD(T)": 0.86}, "agreement": "They agree on its sign, and span 0.35 eV (46% of ωB97M-V's).", "of_which_eV": {"zero-point": 0.01, "spin–orbit": 0.0}}, "anion's_vertical_detachment_energy": {"eV": {"ωB97M-V": 0.78, "PBE0-D3(BJ)": 0.61, "r²SCAN-D4": 0.54, "B2GP-PLYP-D3(BJ)": 0.74, "CCSD(T)": 0.89}, "agreement": "They agree on its sign, and span 0.35 eV (45% of ωB97M-V's).", "of_which_eV": {"spin–orbit": 0.0}}, "the_ion's_relaxation_from_the_neutral's_structure_in_ωB97M-V_eV": -0.03, "the_extra_electron's_orbital_in_the_relaxed_anion_in_ωB97M-V": {"percent_on": {"V 4s": 77, "beyond the free atoms' filled and partly filled shells": 18}, "rms_radius_Å": 2.7, "without_that_electron_it_is_a": "quintet"}}, "breaking": {"a_threshold_is": "The least energy that an electron has to bring, for two parts at rest in their lowest forms. An ion can appear later than that, since no barrier or rate of breaking is calculated, and attachment happens only at the molecule's resonances, which aren't calculated either. A negative threshold means that the step gives out energy. To break a bond into neutrals or an ion pair, an electron usually has to excite the molecule first, which can take several eV more than the energy given. Only the breaks that are listed were calculated, and another, such as one within a ligand or the loss of H2 or HX, may need less.", "breaks": [{"parts": [{"species": "V", "name": "vanadium atom", "spins": {"V": "quartet", "V⁺": "quintet", "V⁻": "quintet"}, "in_ωB97M-V_eV": {"adiabatic ionisation energy": 6.62, "adiabatic electron affinity": 0.45}}, {"species": "OH", "name": "hydroxyl radical", "spins": {"OH": "doublet", "OH⁺": "triplet", "OH⁻": "singlet"}, "in_ωB97M-V_eV": {"adiabatic ionisation energy": 12.98, "adiabatic electron affinity": 1.7}}], "thresholds": [{"bond dissociation energy at 0 K": "V(OH) → V + OH", "eV": {"ωB97M-V": 4.3, "PBE0-D3(BJ)": 4.71, "r²SCAN-D4": 4.96, "B2GP-PLYP-D3(BJ)": 4.25, "CCSD(T)": 4.36}, "agreement": "They agree on its sign, and span 0.71 eV (17% of ωB97M-V's).", "of_which_eV": {"zero-point": -0.09, "spin–orbit": -0.03}}, {"dissociative ionisation": "e⁻ + V(OH) → V⁺ + OH + 2 e⁻", "eV": {"ωB97M-V": 10.92, "PBE0-D3(BJ)": 11.08, "r²SCAN-D4": 11.34, "B2GP-PLYP-D3(BJ)": 10.93, "CCSD(T)": 11.22}, "agreement": "They agree on its sign, and span 0.42 eV (4% of ωB97M-V's).", "of_which_eV": {"zero-point": -0.09, "spin–orbit": 0.0}, "dissociation_energy_of_V(OH)⁺_into_these_in_ωB97M-V_eV": 4.19}, {"dissociative ionisation": "e⁻ + V(OH) → V + OH⁺ + 2 e⁻", "eV": {"ωB97M-V": 17.27, "PBE0-D3(BJ)": 17.67, "r²SCAN-D4": 17.95, "B2GP-PLYP-D3(BJ)": 17.18, "CCSD(T)": 17.29}, "agreement": "They agree on its sign, and span 0.77 eV (4% of ωB97M-V's).", "of_which_eV": {"zero-point": -0.13, "spin–orbit": -0.03}, "dissociation_energy_of_V(OH)⁺_into_these_in_ωB97M-V_eV": 10.55}, {"dissociative attachment": "e⁻ + V(OH) → V⁻ + OH", "eV": {"ωB97M-V": 3.84, "PBE0-D3(BJ)": 3.92, "r²SCAN-D4": 4.05, "B2GP-PLYP-D3(BJ)": 3.92, "CCSD(T)": 3.99}, "agreement": "They agree on its sign, and span 0.21 eV (5% of ωB97M-V's).", "of_which_eV": {"zero-point": -0.09, "spin–orbit": 0.0}, "dissociation_energy_of_V(OH)⁻_into_these_in_ωB97M-V_eV": 4.6}, {"dissociative attachment": "e⁻ + V(OH) → V + OH⁻", "eV": {"ωB97M-V": 2.59, "PBE0-D3(BJ)": 3.14, "r²SCAN-D4": 3.34, "B2GP-PLYP-D3(BJ)": 2.51, "CCSD(T)": 2.58}, "agreement": "They agree on its sign, and span 0.83 eV (32% of ωB97M-V's).", "of_which_eV": {"zero-point": -0.08, "spin–orbit": -0.03}, "dissociation_energy_of_V(OH)⁻_into_these_in_ωB97M-V_eV": 3.35}, {"ion pair": "e⁻ + V(OH) → V⁺ + OH⁻ + e⁻", "eV": {"ωB97M-V": 9.22, "PBE0-D3(BJ)": 9.5, "r²SCAN-D4": 9.72, "B2GP-PLYP-D3(BJ)": 9.19, "CCSD(T)": 9.44}, "agreement": "They agree on its sign, and span 0.53 eV (6% of ωB97M-V's).", "of_which_eV": {"zero-point": -0.08, "spin–orbit": 0.0}}]}], "notes": ["In ωB97M-V the lowest dissociative ionisation here is e⁻ + V(OH) → V⁺ + OH + 2 e⁻, at 10.92 eV. It's the lowest in the other methods too.", "In ωB97M-V the lowest dissociative attachment here is e⁻ + V(OH) → V + OH⁻, at 2.59 eV. It's the lowest in the other methods too."]}, "structures": [{"species": "V(OH)", "spin": "quintet", "⟨S²⟩_in_ωB97M-V": 6.01, "spins_relaxed": ["singlet", "triplet", "quintet"], "electronic_energies_of_other_low_spins_over_this_one_eV": {"triplet": {"ωB97M-V": 0.39, "PBE0-D3(BJ)": 0.73, "r²SCAN-D4": 0.8, "B2GP-PLYP-D3(BJ)": 0.49, "note": "This is a mixture of spins (⟨S²⟩ is 2.83 in ωB97M-V), so the pure triplet's gap may differ much."}}, "starts_relaxed": {"by the learned potential": 22, "by DFT": 15}, "in_ωB97X-D3(BJ)": {"parts": [{"part": "V", "count": 1, "Hirshfeld_charge_e": 0.25, "Hirshfeld_spin": 3.96}, {"part": "OH", "count": 1, "distances_Å": {"V–O": 1.816}, "Hirshfeld_charge_e": -0.25, "Hirshfeld_spin": 0.04}], "zero_point_energy_eV": 0.318, "harmonic_wavenumbers_cm⁻¹": "539 692 3893", "atoms_Å": "V 0.000 0.000 0.000; O 0.690 -0.341 1.645; H 1.315 -1.028 1.889"}}, {"species": "V(OH)⁺", "spin": "quartet", "⟨S²⟩_in_ωB97M-V": 3.77, "spins_relaxed": ["doublet", "quartet"], "starts_relaxed": {"by the learned potential": 22, "by DFT": 6}, "in_ωB97X-D3(BJ)": {"parts": [{"part": "V", "count": 1, "Hirshfeld_charge_e": 1.06, "Hirshfeld_spin": 3.01}, {"part": "OH", "count": 1, "distances_Å": {"V–O": 1.728}, "Hirshfeld_charge_e": -0.06, "Hirshfeld_spin": -0.01}], "zero_point_energy_eV": 0.317, "harmonic_wavenumbers_cm⁻¹": "441 826 3852", "atoms_Å": "V 0.000 0.000 0.000; O 0.771 -0.489 1.468; H 1.387 -1.045 1.958"}}, {"species": "V(OH)⁻", "spin": "quartet", "⟨S²⟩_in_ωB97M-V": 3.81, "spins_relaxed": ["doublet", "quartet", "sextet"], "starts_relaxed": {"by the learned potential": 32, "by DFT": 8}, "in_ωB97X-D3(BJ)": {"parts": [{"part": "V", "count": 1, "Hirshfeld_charge_e": -0.65, "Hirshfeld_spin": 2.98}, {"part": "OH", "count": 1, "distances_Å": {"V–O": 1.871}, "Hirshfeld_charge_e": -0.35, "Hirshfeld_spin": 0.03}], "zero_point_energy_eV": 0.309, "harmonic_wavenumbers_cm⁻¹": "545 591 3843", "atoms_Å": "V 0.000 0.000 0.000; O 0.664 -0.282 1.726; H 1.299 -0.991 1.874"}}], "notes_on_the_results": {"doubts": ["The methods disagree on the spin of V: the sextet is lower in PBE0-D3(BJ) and r²SCAN-D4, by up to 0.53 eV. The relaxed V is taken as the quartet in every method."]}, "run_times": ["search over shapes, conformers and spins, with the learned potential OrbMol-v2 (3 atoms): 12 s on 4 vCPUs (AMD EPYC).", "ωB97X-D3(BJ) relaxations of a neutral species, with its vibrations, and its single points in four functionals and with spin–orbit coupling, and its ions at that structure, its Hartree–Fock orbitals and its dipole in small fields, in PySCF, 3 runs (1 to 3 atoms): 21 to 382 s each on 4 vCPUs (AMD EPYC).", "CCSD(T) in a quadruple-zeta basis, in PySCF, 9 runs (1 to 3 atoms): 8 to 318 s each on 4 vCPUs (AMD EPYC).", "search over the ions' shapes, conformers and spins, with the learned potential OrbMol-v2 (3 atoms): 14 s on 4 vCPUs (AMD EPYC).", "ωB97X-D3(BJ) relaxations of a cation, with its vibrations, and its single points in four functionals and with spin–orbit coupling, in PySCF, 3 runs (1 to 3 atoms): 16 to 144 s each on 4 vCPUs (AMD EPYC).", "ωB97X-D3(BJ) relaxations of an anion, with its vibrations, and its single points in four functionals and with spin–orbit coupling, in PySCF, 3 runs (1 to 3 atoms): 16 to 252 s each on 4 vCPUs (AMD EPYC)."]}